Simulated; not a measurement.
{"material": "amorphous Zr₉₀La₁₀ oxynitride with 39% N", "nominal_atomic_percent": {"La": 3.8, "N": 24.18, "O": 37.82, "Zr": 34.2}, "how_its_cells_were_made": "The learned potential PET-MAD-S 1.6 cooled 6 melts of about 100 atoms (starting temperature 4000 to 4500 K) at 88 to 890 K/ps, with its pressure corrected to DFT's, to 45% of their starting temperature, and then to 300 K in a few ps. VASP, in r²SCAN+rVV10 without spin, then relaxed each glass's atoms and volume at 0 K. Springs kept the hot anions from pairing. So fast a quench leaves more disorder than a real glass has, and the composition may really crystallise or unmix.", "cells": 6, "density": {"method": "The volume that VASP's r²SCAN+rVV10 gave after the learned potential's quench.", "known_error": "It was 4% from the measured density (root mean square) in 45 oxide glasses and dense films.", "g_per_cm3": 5.6}, "thermal_conductivity": {"method": "Calculated by the harmonic theory of Allen and Feldman, in r²SCAN+rVV10 without spin, by our plane-wave PAW DFT code. That relaxed each cell's atoms again at its volume, to 0.003 eV/Å, and found its force constants by perturbation theory, at 500 eV and Γ. They were interpolated to 4×4×4 wavevectors, with the long-ranged forces of the Born charges. A mode's diffusivity sums its couplings to the others by the heat flux, and we gave that sum's delta function a Gaussian's standard deviation of 1.1 meV, which is four spacings of the lower half of the modes. The modes have Bose–Einstein statistics, and the structure is frozen at every temperature. Anharmonicity, the long free paths of sound waves, any electrons' heat and a film's interfaces are left out.", "known_error": "It usually reads low, and it failed its check on films. For about 55 bulk oxide glasses at room temperature, it gave a median 0.8 of the measured value, and 0.65 to 1.1 for eight in ten. About a quarter of those were measured as diffusivities, which we multiplied by our own heat capacities. For 19 oxide and nitride films the median was 0.8 too, but that range was 0.5 to 1.6, and it predicted the changes between one laboratory's films no better than assuming none. In–Zn and In–Ga–Zn oxides read 0.45 to 0.75, and no oxide of Hf or Zr could be checked. Other temperatures are nearly unchecked, and the cold values can be much lower still, as Si₃N₄'s was at 100 K.", "numerical_tests": "In tests on three to fourteen oxide cells each, other k-points, a higher cutoff or HSE06 moved the value at 300 K by under 2%. Twice the atoms moved Al₂O₃'s by 2%, and SiO₂'s by −1 ± 8%. VASP's force constants, with our own sum, agreed within 3% in two cells.", "cautions": ["Some of these results are doubtful; see the notes after them."], "at_300_k_w_per_m_k": 0.932, "its_standard_error_over_the_cells": 0.007, "by_cell_at_300_k_w_per_m_k": {"1": 0.938, "2": 0.923, "3": 0.943, "4": 0.905, "5": 0.951, "6": 0.934}, "thermal_diffusivity_at_300_k_mm2_per_s": 0.4, "by_temperature_w_per_m_k": {"100 K": 0.467, "150 K": 0.65, "200 K": 0.78, "250 K": 0.87, "300 K": 0.932, "400 K": 1.01, "500 K": 1.05, "600 K": 1.08}, "notes_on_the_results": {"cautions": ["In cell 2, the Bragg reflections are near or over our limit for a glass, so there may be some crystalline order."]}}, "minimum_thermal_conductivity": {"method": "Cahill and Pohl's formula, for comparison, with the speeds of sound from Voigt's averages of VASP's r²SCAN+rVV10 elastic constants. For those a learned potential proposed how the ions follow a strain.", "known_error": "For about 75 oxides and nitrides, the value at 300 K was a median 1.0 times the measured one, and 0.7 to 1.6 for eight in ten. Such cells' Young's moduli average about a fifth under the measured ones, so the speeds are probably a tenth low.", "longitudinal_and_transverse_speeds_km_per_s": [5.86, 3.01], "at_300_k_w_per_m_k": 1.0, "at_high_temperature_w_per_m_k": 1.2}, "thermodynamics": {"method": "Our harmonic sums over the same r²SCAN+rVV10 modes of our DFT code, at constant volume.", "known_error": "They weren't checked against measurements. They leave out anharmonicity, expansion, the glass transition and the configurational entropy.", "heat_capacity_j_per_g_k": {"100 K": 0.168, "150 K": 0.259, "200 K": 0.329, "250 K": 0.38, "300 K": 0.416, "400 K": 0.462, "500 K": 0.488, "600 K": 0.503}, "vibrational_entropy_at_300_k_j_per_k_and_mole_of_atoms": 19.8, "zero_point_energy_mev_per_atom": 66.4}, "vibrations": {"method": "Our sums over the same harmonic r²SCAN+rVV10 modes and Allen–Feldman diffusivities of our DFT code, with the cells pooled. A participation ratio is 1 where all atoms share a mode's energy equally.", "known_error": "They weren't checked against measurements. In four cells of various glasses, VASP's wavenumbers agreed within about 5 cm⁻¹ (root mean square). So small a cell describes the lowest band poorly, and overstates a localised mode's participation ratio.", "columns": ["per cent of the modes", "their mean diffusivity in mm²/s", "per cent of the conductivity at 300 K", "their mean participation ratio at Γ", "per cent of the infrared intensity at Γ, by the Born charges of every cell"], "by_wavenumber_per_cm": {"0 to 50": [1.4, 1.063, 5.0, 0.17, 0.2], "50 to 100": [6.2, 0.615, 12.4, 0.25, 1.0], "100 to 150": [9.7, 0.519, 15.9, 0.32, 1.9], "150 to 200": [9.8, 0.467, 14.1, 0.35, 3.4], "200 to 250": [9.0, 0.401, 10.7, 0.39, 6.0], "250 to 300": [8.3, 0.343, 8.0, 0.41, 8.9], "300 to 350": [7.9, 0.307, 6.5, 0.4, 14.8], "350 to 400": [7.6, 0.319, 6.1, 0.36, 16.6], "400 to 450": [7.6, 0.325, 5.8, 0.34, 15.0], "450 to 500": [7.5, 0.312, 5.0, 0.32, 11.4], "500 to 550": [6.9, 0.285, 3.9, 0.3, 8.3], "550 to 600": [4.9, 0.26, 2.3, 0.27, 4.9], "600 to 650": [2.9, 0.258, 1.2, 0.27, 2.4], "650 to 700": [3.7, 0.294, 1.6, 0.27, 1.5], "700 to 750": [3.4, 0.269, 1.2, 0.2, 1.7], "750 to 800": [2.5, 0.159, 0.5, 0.12, 1.3], "800 to 850": [0.8, 0.079, 0.1, 0.06, 0.6], "850 to 900": [0.1, 0.059, 0.0, 0.03, 0.1]}}, "dielectric_response": {"method": "Perturbation theory in r²SCAN+rVV10 by our DFT code, on a shifted 2×2×2 mesh, with the ions' part from the harmonic modes at Γ. One soft mode can dominate that part in a cell, so these are medians over every cell.", "known_error": "These weren't themselves checked against measurements. In 356 oxide cells both constants were a median 2% above those of a method in VASP, whose static constant erred by about 25% against measured oxides. That one was 1.6 to 1.8 times too high for five of nine films with much La or Zr, and only 0.4 to 0.6 of the four highest measured constants, those of Nb₂O₅, SrTa₂O₆, LaLuO₃ and a bismuth borate.", "electronic_dielectric_constant": 5.95, "static_dielectric_constant": 29.9, "mean_born_charges_e": {"La": 4.38, "N": -3.41, "O": -2.78, "Zr": 5.0}}, "notes_on_the_results": {"remarks": ["1 of the 6 melts showed Bragg peaks at first, and ended amorphous only when cooled again, faster."]}, "run_times": ["r²SCAN+rVV10 relaxation, perturbation theory with a field and Allen–Feldman sums in our DFT code, 6 runs (100 atoms): 563 to 632 s each on 16 vCPUs (AMD EPYC)."]}